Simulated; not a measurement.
{"formula": "(H3O)Al(H5O2)F5·2H2O", "space_group": "Pc", "property": "surface energy and band edges", "of": {"face": "(1 1 0)", "terminations": ["2 H (out of 3 H), with O (out of HO) at 0.20 Å, H2OF (out of H3OF2) at 0.42 Å, 3 H at 0.65 Å, H2O3F4 (out of H2O4F4) at 1.41 Å, half a plane of H at 1.78 Å and HAl at 1.90 Å beneath it as cut", "half a plane of H, with O (out of H2O4F4) at 0.57 Å, HF (out of H3OF2) at 1.45 Å, H (out of HO) at 1.61 Å, H (out of 3 H) at 1.72 Å and H2O4F4 at 2.48 Å beneath it as cut"]}, "method": {"name": "r²SCAN+rVV10 on a slab", "program": "dft"}, "notes": ["The cut isn't flat, but goes round some atoms.", "The slab's two sides differ, so its energy and stress are their means, and any pair of numbers is in the order of the terminations.", "The slab is bare and stoichiometric. A learned potential (PET-OMat) chose its cut.", "The remaining notes are on the crystal's structure and ground state.", "The gap in r²SCAN+rVV10 is typically 20 to 30% too narrow, by our tests."], "caution": "Some of these results are doubtful; see the notes after them.", "structure": {"cell": {"a": 7.798, "b": 3.635, "c": 13.51, "beta": 108.46}, "sites": [["Al", "2a", -0.0009, 0.017, 0.0008], ["O", "2a", 0.1544, 0.3878, 0.7855], ["O", "2a", 0.4704, 0.3087, 0.1751], ["O", "2a", 0.5001, 0.3542, 0.4966], ["O", "2a", 0.5375, 0.3173, 0.8339], ["O", "2a", 0.8506, 0.3864, 0.216], ["H", "2a", 0.1671, 0.2188, 0.7307], ["H", "2a", 0.1678, 0.2412, 0.8497], ["H", "2a", 0.3463, 0.2109, 0.1543], ["H", "2a", 0.3911, 0.2003, 0.4792], ["H", "2a", 0.4849, 0.4365, 0.1142], ["H", "2a", 0.5065, 0.4831, 0.7632], ["H", "2a", 0.5217, 0.4548, 0.8956], ["H", "2a", 0.606, 0.1915, 0.519], ["H", "2a", 0.6623, 0.2133, 0.8515], ["H", "2a", 0.8336, 0.2431, 0.1509], ["H", "2a", 0.8326, 0.2178, 0.2692], ["H", "2a", 1.003, 0.4964, 0.251], ["F", "2a", 0.1501, 0.0231, 0.1316], ["F", "2a", 0.1887, 0.0199, 0.952], ["F", "2a", 0.8067, 0.0243, 0.0477], ["F", "2a", 0.8437, 0.0244, 0.8693], ["F", "2a", 0.9975, 0.4809, 0.4997]], "relaxed_in": "r²SCAN+rVV10", "starting_structure": "a calculated one from the Materials Project", "slab": {"atoms": 276, "thickness_A": 19.6, "surface_cell": {"a": 8.6, "b": 13.51, "gamma": 106.7}}}, "values": {"mean_surface_energy_J_per_m2": null, "ionisation_energy_eV": null, "electron_affinity_eV": null}, "ground_state": {"method": "r²SCAN+rVV10", "program": "dft", "energy_above_hull_meV_per_atom": 0, "magnetic_order": "none"}, "notes_on_the_results": {"notes": ["As cut, the slab has an electric field inside, from a polar cut or from charge that passes between its sides, and it wasn't relaxed. Another termination of this face needn't have one. Such a field tilts a slab's levels, and makes its energy depend on its thickness. So its figures are unreliable, and none is given as a value.", "The cut breaks 1.8 Al–F (1.83 Å) bonds per nm², besides 3.6 H–F (1.52 to 1.61 Å) contacts and 3.6 H···F (1.59 to 1.70 Å) hydrogen bonds, for the two new faces together."], "on_the_method": {"known_error": "None applies, since it gives no value."}}, "run_times": {"this_property": ["The learned potential PET-OMat, first guess at the structure, which DFT may not use (46 atoms): 18 s on 4 vCPUs (AMD EPYC).", "The learned potential PET-OMat, screening and relaxations of candidate slabs, 7 runs: from 18 s (at most 128 atoms) to 25 min (at most 200 atoms, 8 faces) on 16 vCPUs, summing to 65 min.", "r²SCAN+rVV10 single point, 29 runs: from 10 s (46 atoms, 36 k-points) to 15 min (276 atoms, 28 k-points, cell with vacuum) on 16 vCPUs, summing to 68 min.", "r²SCAN+rVV10 relaxation in a fixed cell, 6 runs (cell with vacuum): from 75 s (92 atoms, 5 k-points, 21 steps) to 3.7 min (230 atoms, 6 k-points, 10 steps) on 16 vCPUs (Intel Xeon), summing to 13 min.", "r²SCAN+rVV10 single point with band energies, 4 runs: from 8 s (46 atoms, 18 k-points, bands at 1 k-point) to 5.3 min (230 atoms, 6 k-points, bands at 17 k-points, cell with vacuum) on 16 vCPUs (Intel Xeon), summing to 11 min.", "HSE06 single point with band energies (46 atoms, 18 k-points, bands at 1 k-point): 45 s on 16 vCPUs (Intel Xeon).", "HSE06 single point, 3 runs (cell with vacuum): from 74 s (138 atoms, 2 k-points) to 95 s (92 atoms, 4 k-points) on 16 vCPUs (Intel Xeon), summing to 4.3 min.", "Together these used 43 vCPU-hours.", "These runs were for 9 cuts of its faces together."]}}